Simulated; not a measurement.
{"formula": "FrInO", "space_group": "Cmce", "property": "band gap", "method": {"name": "HSE06, without phonons or spin–orbit coupling, but for the values that name the coupling", "program": "dft", "known_error": "In our tests HSE06 closed several narrow gaps, of up to 0.3 eV, and an optical one of 0.75 eV. A zero can also be false where the real crystal has a lower symmetry."}, "notes": ["The calculation keeps the crystal's symmetry, so it could miss a gap that needs orbitals or charges to order, or atoms to pair.", "The remaining notes are on the crystal's structure and ground state.", "Nearly all the compounds of Fr from which the hull is built are copies of like elements' compounds, so a missing competing phase is likelier than usual."], "caution": "The crystal's structure or ground state is in some doubt; see the notes after the results.", "values": {"band_gap_eV": 0.0, "band_gap_with_spin_orbit_eV": 0.0}, "structure": {"cell": {"a": 5.734, "b": 13.606, "c": 8.53}, "sites": [["Fr", "8f", 0, 0.1744, 0.0903], ["In", "8f", 0, 0.0446, 0.6698], ["O", "8f", 0, 0.0995, 0.4357]], "relaxed_in": "r²SCAN+rVV10", "starting_structure": "a guess, made by putting other elements into another crystal's structure, with its cell estimated from like compounds, by learned potentials and a fit to DFT's volumes"}, "ground_state": {"method": "r²SCAN+rVV10", "program": "dft", "energy_above_hull_meV_per_atom": 0, "band_gap_eV": 0.0, "band_gap_with_spin_orbit_eV": 0.0, "magnetic_order": "none"}, "notes_on_the_results": {"notes": ["The valence and conduction bands overlap, by at least 0.06 eV.", "When HSE06 is made self-consistent with spin–orbit coupling, any gap is still under 0.05 eV.", "The remaining notes are on the crystal's structure and ground state.", "The ground state's bands, in r²SCAN+rVV10, touch or overlap only slightly, and that functional can close a real gap."]}, "run_times": {"this_property": ["HSE06 single point with band energies (12 atoms, 48 k-points, bands at 7 k-points): 17 s on 32 vCPUs (AMD EPYC).", "HSE06+SOC single point with band energies (12 atoms, 48 k-points, bands at 3 k-points): 23 min on 32 vCPUs (AMD EPYC).", "Together these used 12 vCPU-hours."]}}